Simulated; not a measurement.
{"formula": "Ni2Pt6Sn", "space_group": "C2/m", "property": "magnetic ground state among collinear orders", "method": {"name": "r²SCAN", "program": "dft", "known_error": "On metals of V to Ni other than oxides and halides in our tests, it told rightly whether a magnet has a net moment or is an antiferromagnet in 82 of 96, made strong magnets' net moments 14% too large on average, and gave moments to 13 of 22 that have no magnetic order. Its competing phases and elements may have used any of our builds. Put on one zero, their energies agreed within 0.13 meV per atom in nine of ten, but about one magnetic run in fifty ended in another state."}, "notes": ["The moments are spins alone, and a site's is that within a sphere whose radius is about 0.4 of its atom's shortest bond.", "A label such as Pt1 counts that element's sites, in the structure's order.", "The values with spin–orbit coupling rest on a further run, with no atom moved and the spins started along c. All the others leave it out.", "Plain r²SCAN's moments in the antiferromagnetic metals that we tested were about right where the measured ones are large, but 1 to 2 μB too high where those are about 2 μB or less. Plain r²SCAN also gives moments, small or large, to many metals that have no magnetic order."], "caution": "Some of these results are doubtful; see the notes after them.", "structure": {"cell": {"a": 8.633, "b": 3.941, "c": 8.22, "beta": 106.69}, "sites": [["Ni", "4i", 0.3221, 0, 0.761], ["Pt", "4i", 0.0047, 0, 0.3266], ["Pt", "4i", 0.3356, 0, 0.4488], ["Pt", "4i", 0.336, 0, 0.109], ["Sn", "2a", 0, 0, 0]], "relaxed_in": "r²SCAN", "starting_structure": "a calculated one from the Alexandria database"}, "values": {"magnetic_order": "antiferromagnetic", "kind_of_order_is_decided_in_this_method": false, "net_moment_μB_per_formula_unit": 0.0, "site_moments_μB": {"Ni": [0.93, -0.93], "Pt1": [0.16, -0.16], "Pt2": [0.18, -0.18]}, "with_spin_orbit": {"sizes_of_spin_moments_μB": {"Ni": 0.89, "Pt": {"from": 0.0, "to": 0.14}}}, "without_it_on_the_same_k_points": {"sizes_of_spin_moments_μB": {"Ni": 0.94, "Pt": {"from": 0.0, "to": 0.17}}}, "list_of_orders": [{"order": "the ground state's order (spins opposed in none of the Ni–Ni pairs at 3.93 Å, all at 4.23 Å, none at 4.57 Å and none at 4.74 Å)", "energy_meV_per_magnetic_atom": -0.6}, {"order": "parallel spins", "energy_meV_per_magnetic_atom": 0}, {"order": "spins opposed in none of the Ni–Ni pairs at 3.93 Å, none at 4.23 Å, none at 4.57 Å and all at 4.74 Å", "energy_meV_per_magnetic_atom": 10.8}, {"order": "spins opposed in all of the Ni–Ni pairs at 3.93 Å, all at 4.23 Å, half at 4.57 Å and half at 4.74 Å", "energy_meV_per_magnetic_atom": 11.3}]}, "ground_state": {"method": "r²SCAN", "program": "dft", "energy_above_hull_meV_per_atom": 52}, "notes_on_the_results": {"notes": ["By their coarse meshes of k-points, the list's energies can be several meV off.", "The magnetic order is undecided, since the lowest states are too close to rank with confidence. One of them has a net moment of 2.5 μB per formula unit, and the values are for another. Spins are parallel out to 3.94 Å, and opposed in all of the Ni–Ni pairs at 4.23 Å and in none at 4.56 Å. The spins form (001) layers 3.8 to 4.1 Å apart, two up and two down.", "This is the lowest state found from 14 collinear starts. The list's distances and energies, per Ni, are from rougher runs with fewer k-points, on the structure relaxed from parallel spins. With the two compared states relaxed and with the full k-points, this state lies 0.6 meV per Ni below parallel spins. The list leaves out further states, from +14.9 up."]}}